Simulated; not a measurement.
{"formula": "Y2VMoSi2C", "space_group": "Cm", "property": "orbital make-up of the electronic states", "method": {"name": "r²SCAN, with Löwdin's projections of the states", "program": "our DFT code", "known_error": "In our tests on 61 crystals, our DFT code and VASP agreed within 0.05 eV on a centre and 1 point on a share nine times in ten, but another choice of orbitals often changes a share by 10 to 60% of itself, and typically moves a centre by 0.1 eV, or by 0.3 for an early metal's d and 0.7 for a metal's p."}, "notes": ["Our DFT code projects the states on free atoms' orbitals, made orthogonal by Löwdin's method, and our own script averages over energy, so counts and shares are approximate.", "A shell's centre is the mean energy of the middle 80% of its filled states, over all its element's atoms, and its marks are the means around their 10% and 90% points. Its count includes its share of the bonds, so a formally empty shell has one too.", "Energies are from the Fermi level, and states are counted down to −17 eV. A shell may have gaps between its marks, so its centre is a mean and needn't be a level. Weight in a distant band can pull a mark far out, and the centre too.", "Densities of states are of both spins, and are converged to about 5%, except beside narrow peaks and in dips. Those at the Fermi level are averaged over about 0.1 eV, so beside a steep edge they take in its tail.", "The rest of the states lies in shells that aren't named, such as most elements' outer s, or in no orbital, as between the atoms. Most metals' empty p shells aren't projected on, so their neighbours' counts and shares take in part of that weight.", "The d shell of Y is wide enough to take in part of the neighbours' states, so its weight in the filled states and at the Fermi level can be too high."], "values": {"filled_shells": {"Y 4d": {"electrons_per_atom": 2.1, "centre_eV": null, "lower_mark_eV": null, "upper_mark_eV": -0.4}, "V 3d": {"electrons_per_atom": 3.9, "centre_eV": -1.79, "lower_mark_eV": -4.3, "upper_mark_eV": -0.4}, "Mo 4d": {"electrons_per_atom": 5.3, "centre_eV": -2.43, "lower_mark_eV": -5.2, "upper_mark_eV": -0.6}, "Si 3p": {"electrons_per_atom": 3.0, "centre_eV": -2.9, "lower_mark_eV": -5.3, "upper_mark_eV": -1.1}, "C 2p": {"electrons_per_atom": 3.3, "centre_eV": -3.04, "lower_mark_eV": -4.3, "upper_mark_eV": -1.3}}, "states_at_the_fermi_level_per_eV_per_atom": 0.41, "mean_states_per_eV_per_atom_in_ranges_from_the_fermi_level": {"−1.5 to 0 eV": 0.67, "−0.3 to 0 eV": 0.35, "0 to 0.3 eV": 0.34, "0 to 1.5 eV": 0.51}, "shares_at_the_fermi_level_percent": {"Y 4d": 36, "V 3d": 29, "Mo 4d": 19, "Si 3p": 7, "C 2p": 3, "the rest": 7}, "states_at_the_fermi_level_per_eV_per_atom_of_its_element": {"Y 4d": 0.51, "V 3d": 0.83, "Mo 4d": 0.55, "Si 3p": 0.093, "C 2p": 0.075}}, "structure": {"cell": {"a": 10.912, "b": 3.79, "c": 7.108, "beta": 125.11}, "sites": [["Y", "2a", 0, 0, 0], ["Y", "2a", 0.1444, 0, 0.5844], ["V", "2a", 0.3664, 0, 0.216], ["Mo", "2a", 0.78, 0, 0.3739], ["Si", "2a", 0.4402, 0, 0.6294], ["Si", "2a", 0.7079, 0, 0.9599], ["C", "2a", 0.5672, 0, 0.2901]], "relaxed_in": "r²SCAN", "starting_structure": "a calculated one from the Open Quantum Materials Database"}, "ground_state": {"method": "r²SCAN", "program": "our DFT code", "energy_above_hull_meV_per_atom": 18, "magnetic_order": "none"}, "notes_on_the_results": {"notes": ["Part of Y 4d lies far down, among the s bands, which pull its lower mark down to −7.9 eV, and can pull its centre too, which comes out at −2.54 eV, so neither is given as a value.", "Within 1.5 eV of the Fermi level the density of states, per eV and atom and averaged over about 0.1 eV, is highest (1.02) at −1.15 eV. It stays above half of that from −1.43 to −0.38 eV. Within 1.5 eV of the Fermi level it is lowest (0.24) at +0.55 eV."]}, "run_times": {"this_property": ["Our DFT code, r²SCAN single point with density of states (7 atoms, 11×11×11 k-mesh, 20×20×20 k-mesh for the density of states): 97 s on 16 vCPUs (AMD EPYC)."]}}